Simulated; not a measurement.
{"formula": "C5H5N5", "space_group": "P2_1/c", "property": "refractive index and optical absorption", "method": {"name": "r²SCAN+rVV10 by independent particles, moved to HSE06's gap, without excitons, local fields, phonons or spin–orbit coupling", "program": "dft", "known_error": "In our tests on three crystals of molecules or rare-gas atoms the refractive index was 6 to 9% too high, partly because their relaxed cells are denser than the measured ones."}, "notes": ["Local fields, which are strong in a molecule or a molecular ion, would lower the index most along its bonds, and can halve the birefringence.", "The onsets rest on HSE06's gap, which is too narrow in such crystals, and leave out excitons, which lower a real edge and so take back much of that error, or reverse it. In our two tests, that gap lay 0.3 and 0.4 eV above the measured edge of absorption.", "The remaining notes are on the crystal's structure and ground state.", "In a crystal of molecules, the gap in r²SCAN+rVV10 was typically 35 to 45% narrower than by G₀W₀ in our tests."], "caution": "The crystal's structure or ground state is in some doubt; see the notes after the results.", "values": {"refractive_index_at_long_wavelengths": 1.76, "electronic_permittivity": 3.11, "refractive_index_at_589_nm": 1.8, "refractive_index_at_589_nm_by_polarisation": {"perpendicular to the ab plane": 1.59, "along a": 1.88, "along b": 1.9}, "birefringence_at_long_wavelengths": 0.288, "birefringence_at_589_nm": 0.308, "abbe_number": 33, "onset_of_direct_absorption_at_1_per_μm_eV": 5.25, "onset_above_band_gap_eV": 0.16, "onset_of_direct_absorption_at_10_per_μm_eV": 5.35, "direct_absorption_at_589_nm_per_μm": 0, "efficiency_of_an_ideal_solar_cell_0.5_μm_thick_by_direct_absorption_percent": 0.0}, "structure": {"cell": {"a": 10.32, "b": 7.494, "c": 7.314, "beta": 98.3}, "sites": [["C", "4e", 0.074, 0.0741, 0.3451], ["C", "4e", 0.2469, 0.1933, 0.5065], ["C", "4e", 0.2443, 0.7205, 0.4108], ["C", "4e", 0.3502, 0.6285, 0.3674], ["C", "4e", 0.3951, 0.5954, 0.8259], ["H", "4e", 0.0143, -0.0223, 0.2613], ["H", "4e", 0.1552, 0.6833, 0.462], ["H", "4e", 0.347, 0.2099, 0.5738], ["H", "4e", 0.3658, 0.0138, 0.8735], ["H", "4e", 0.4387, 0.0301, 0.2934], ["N", "4e", 0.042, 0.2332, 0.3966], ["N", "4e", 0.1522, 0.19, -0.0037], ["N", "4e", 0.2016, 0.0424, 0.4137], ["N", "4e", 0.2754, 0.6037, 0.8833], ["N", "4e", 0.443, 0.743, 0.3165]], "relaxed_in": "r²SCAN+rVV10", "starting_structure": "a measured one from the Crystallography Open Database"}, "ground_state": {"method": "r²SCAN+rVV10", "program": "dft", "energy_above_hull_meV_per_atom": 347, "magnetic_order": "none"}, "notes_on_the_results": {"notes": ["Every transition is moved up by 0.89 eV, which makes the least direct gap 5.13 eV, as in HSE06. The band gap in HSE06 is 5.10 eV, and without phonons nothing is absorbed between the two.", "The transition across r²SCAN+rVV10's least direct gap, at Γ, is forbidden or nearly so: its Kane energy 2|p|²/m is under 0.01 eV. The first transition at that point whose mean Kane energy is 1 eV or more lies 0.86 eV higher.", "Some polarisation reaches 1 per μm at 5.24 eV, and at 5.37 eV all of them do, a spread of 0.13 eV. The first polarisation lies at 16° from a and the last at 24° from c, 90° apart.", "Up to 12 eV, the mean ε₂, smoothed by 0.1 eV, has peaks of 1.2 at 5.5 eV, 5.3 at 6.9 eV and 1.6 at 10.0 eV.", "The remaining notes are on the crystal's structure and ground state.", "The crystal's relaxation moved far from the starting structure.", "Its volume ends 10% smaller and its cell's c ends 18% shorter than in the measured structure from which it began. The calculation leaves out thermal and zero-point expansion.", "Another structure of this formula, a measured one (COD 7017744) in space group P2_1/c too, made of separate C₅H₅N₅ molecules whose atoms are bonded differently, lies 168 meV per atom below the crystal."]}, "run_times": {"this_property": ["HSE06 single point with band energies (60 atoms, 12 k-points, bands at 7 k-points): 38 s on 16 vCPUs (Intel Xeon).", "r²SCAN+rVV10 single point with independent-particle optics (60 atoms, 36 k-points, 18-point k-mesh for the optics, 240 bands, k·p interpolation between the k-points): 35 s on 16 vCPUs (Intel Xeon).", "r²SCAN+rVV10 single point with independent-particle optics (60 atoms, 36 k-points, 1 k-point for the optics, 89 empty bands): 33 s on 16 vCPUs (Intel Xeon).", "Together these used 28 vCPU-minutes."]}}